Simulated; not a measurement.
{"formula": "Ni2S3", "space_group": "R-3c", "property": "altermagnetism and spin splitting", "method": {"name": "r²SCAN", "program": "dft", "known_error": "Its classing of a given order agreed with a second analysis for all 137 antiferromagnets in our tests, so it is as sure as the calculated order and structure."}, "notes": ["The remaining notes are on the crystal's structure and ground state.", "Without a U, r²SCAN can turn an insulating sulfide or selenide with moments into a metal, as r²SCAN did GaV₄S₈ in our tests, though most such metals had no gap in HSE06 either."], "caution": "The crystal's structure or ground state is in some doubt; see the notes after the results.", "structure": {"cell": {"a": 5.79, "c": 15.363}, "sites": [["Ni", "12c", 0, 0, 0.1529], ["S", "18e", 0.3058, 0, 0.25]], "relaxed_in": "r²SCAN", "starting_structure": "a calculated one from the Alexandria database"}, "values": {"is_altermagnet": false, "largest_spin_moment_within_a_sphere_μB": 0.55}, "ground_state": {"method": "r²SCAN", "program": "dft", "energy_above_hull_meV_per_atom": 94, "magnetic_order": "antiferromagnetic"}, "notes_on_the_results": {"notes": ["In the calculated order, spins are opposed in all of the Ni–Ni pairs at 2.98 Å and in all at 3.37 Å. The real crystal's pattern can be another.", "It isn't an altermagnet, since an inversion takes one spin's atoms to the other's, which makes the two spins' bands the same at every k-point. None of the orders that were searched is one.", "The remaining notes are on the crystal's structure and ground state.", "DFT often gives a metal weak moments that the real one lacks, so this one's may not be real."]}}